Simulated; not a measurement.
{"series": "the step X–H → H in one of that atom's back bonds, in a cell of charge −1 (X is the site's own atom), at the dangling bonds in a stack of HfO₂/SiO₂ on Si₀.₇₅Ge₀.₂₅(001)", "what_changes": "the site", "about": "These values are gathered from the members' own records, and the series may have further members that aren't given here. A pair of members is compared in the methods that have both. The methods disagree on it if two put it in opposite orders, each by more than any stated margin, and it's otherwise too close to tell if one is within that margin. Signs are counted likewise. A percentage is null where the mean size is within the margin. Agreement between methods doesn't show that they're right.", "quantities": [{"quantity": "the reverse barrier, in eV", "methods_and_checks": ["Plane-wave PAW DFT, with waves that fade out about a cutoff of 510 eV and end at 561, the one k-point (¼, ¼, ¼) and 0.01 eV of Gaussian smearing. A learned potential proposed each route, and r²SCAN and HSE06 each relaxed its ends and its elastic band, unless a member's note says otherwise. The other hybrids are single points on HSE06's path, and the other functionals on r²SCAN's. Each member has its own lowest route, so the partner atoms can differ, as well as what the series changes. A route has a start and an end. Each is this route's own local minimum, with the reactants or the products side by side, and their lowest form can lie well under it. Against 10 measured activation energies of H₂'s reaction with dangling bonds and of the H's loss, with zero-point terms, HSE06 was 0.35 eV off on average (16% of their size). That missed our marks, but beat predicting no change between like cases. The others' mean misses were: HISS 0.36 eV (17%), r²SCAN 0.39 eV (18%). At the Si and Ge of a channel, its barriers counted from H₂ in the gas were on average 0.33 eV too low (21%), and its energies to free an H atom 0.48 eV too high (18%). Some of the measured barriers count from H₂ dissolved in the oxide, which could move that first error by 0.1 eV (6%) either way. Those are all in Si, SiGe, SiC or SiO₂, and no other material's, passivant's or step's energy was checked. For HfO₂/SiO₂ on Si₀.₇₅Ge₀.₂₅(001), the HSE06 barrier for holes from amorphous HfO₂ into amorphous SiO₂, as a mean over its interfaces, is 0.54 eV (53%) under the median of 2 laboratories' measurements. "], "members": [{"member": "a dangling bond on Si, backed by one Ge, one O and one Si, at H102, 0.6 Å into the Si₀.₇₅Ge₀.₂₅ from interface 1, the upper (001) face of Si₀.₇₅Ge₀.₂₅ under SiO₂", "note": "In r²SCAN the end lies under 0.03 eV below the top, and so is hardly a minimum. The hybrids' values are single points on r²SCAN's path. In HSE06, HISS and r²SCAN throughout the step a carrier stays in the stack's own bands, or on atoms further from the site, so the reacting atoms have another charge than the cell's, and the energies have no correction.", "HSE06": 0.03, "HISS": 0.06, "r²SCAN": 0.02}, {"member": "a dangling bond on Si, backed by two Si and one Ge, at H104, 0.4 Å into the Si₀.₇₅Ge₀.₂₅ from interface 1, the upper (001) face of Si₀.₇₅Ge₀.₂₅ under SiO₂", "note": "In HSE06 and r²SCAN H290 ends on Si92 alone, and not midway in a bond.", "HSE06": 0.33, "HISS": 0.37, "r²SCAN": 0.32}], "agreement": {"margin": 0.05, "all methods": {"on_each_member's_sign": {"agree": 1, "disagree": 0, "too_close_to_tell": 1}, "on_each_pair's_order": {"agree": 1, "disagree": 0}}, "HISS against HSE06": {"on_each_member's_sign": {"agree": 1, "disagree": 0, "too_close_to_tell": 1}, "on_each_pair's_order": {"agree": 1, "disagree": 0}, "mean_difference": 0.035, "mean_absolute_difference_as_percent_of_the_mean_size": 19.4, "mean_absolute_difference_in_changes_between_members_as_percent_of_their_mean_size": 3.3}, "r²SCAN against HSE06": {"on_each_member's_sign": {"agree": 1, "disagree": 0, "too_close_to_tell": 1}, "on_each_pair's_order": {"agree": 1, "disagree": 0}, "mean_difference": -0.01, "mean_absolute_difference_as_percent_of_the_mean_size": 5.6, "mean_absolute_difference_in_changes_between_members_as_percent_of_their_mean_size": 0.0}}}, {"quantity": "the top's height over the separated reactants, with the site neutral, any molecule in the gas and any carrier at the band edge of Si₀.₇₅Ge₀.₂₅, in eV", "methods_and_checks": ["Plane-wave PAW DFT, with waves that fade out about a cutoff of 510 eV and end at 561, the one k-point (¼, ¼, ¼) and 0.01 eV of Gaussian smearing. A learned potential proposed each route, and r²SCAN and HSE06 each relaxed its ends and its elastic band, unless a member's note says otherwise. The other hybrids are single points on HSE06's path, and the other functionals on r²SCAN's. Each member has its own lowest route, so the partner atoms can differ, as well as what the series changes. A route has a start and an end. Each is this route's own local minimum, with the reactants or the products side by side, and their lowest form can lie well under it. Against 10 measured activation energies of H₂'s reaction with dangling bonds and of the H's loss, with zero-point terms, HSE06 was 0.35 eV off on average (16% of their size). That missed our marks, but beat predicting no change between like cases. The others' mean misses were: HISS 0.36 eV (17%), r²SCAN 0.39 eV (18%). At the Si and Ge of a channel, its barriers counted from H₂ in the gas were on average 0.33 eV too low (21%), and its energies to free an H atom 0.48 eV too high (18%). Some of the measured barriers count from H₂ dissolved in the oxide, which could move that first error by 0.1 eV (6%) either way. Those are all in Si, SiGe, SiC or SiO₂, and no other material's, passivant's or step's energy was checked. For HfO₂/SiO₂ on Si₀.₇₅Ge₀.₂₅(001), the HSE06 barrier for holes from amorphous HfO₂ into amorphous SiO₂, as a mean over its interfaces, is 0.54 eV (53%) under the median of 2 laboratories' measurements. "], "members": [{"member": "a dangling bond on Si, backed by two Ge and one O, at H114, 0.4 Å into the Si₀.₇₅Ge₀.₂₅ from interface 4, the lower (001) face of Si₀.₇₅Ge₀.₂₅ under SiO₂", "HSE06": 2.3, "HISS": 2.56, "r²SCAN": 2.28}, {"member": "a dangling bond on Si, backed by two Si and one Ge, at H104, 0.4 Å into the Si₀.₇₅Ge₀.₂₅ from interface 1, the upper (001) face of Si₀.₇₅Ge₀.₂₅ under SiO₂", "note": "In HSE06 and r²SCAN H290 ends on Si92 alone, and not midway in a bond.", "HSE06": 2.1, "HISS": 2.22, "r²SCAN": 2.05}], "agreement": {"margin": 0.05, "all methods": {"on_each_member's_sign": {"agree": 2, "disagree": 0}, "on_each_pair's_order": {"agree": 1, "disagree": 0}}, "HISS against HSE06": {"on_each_member's_sign": {"agree": 2, "disagree": 0}, "on_each_pair's_order": {"agree": 1, "disagree": 0}, "mean_difference": 0.19, "mean_absolute_difference_as_percent_of_the_mean_size": 8.6, "mean_absolute_difference_in_changes_between_members_as_percent_of_their_mean_size": 70.0}, "r²SCAN against HSE06": {"on_each_member's_sign": {"agree": 2, "disagree": 0}, "on_each_pair's_order": {"agree": 1, "disagree": 0}, "mean_difference": -0.035, "mean_absolute_difference_as_percent_of_the_mean_size": 1.6, "mean_absolute_difference_in_changes_between_members_as_percent_of_their_mean_size": 15.0}}}]}